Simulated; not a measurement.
{"formula": "AcMg6In2", "space_group": "P4/mmm", "property": "optical response and colour of a metal", "method": {"name": "r²SCAN", "program": "dft", "known_error": "In our tests on 21 metals, its reflectance near 633 nm missed the measured one by 4 percentage points in the median, but by 19 to 28 in copper, TiN and AuAl₂, and in an earlier test by 38 in VN."}, "notes": ["The spectrum is that of independent particles, without local fields or spin–orbit coupling. The free electrons' damping isn't calculated, but taken as 0.1 eV. The transitions between bands are smeared by 0.1 eV, and their lifetimes, which would smooth peaks and dips, are left out.", "A reflectance is a flat surface's at normal incidence, and the colour is that of its mirror reflection in daylight. They and ε are means over polarisations. The film is free-standing and has that mean ε, and the sunlight is AM1.5G. The sphere is far smaller than the wavelength, and a value for a range is a mean over photon energy.", "The lowest plasmon is taken as the first energy at which ε₁ rises through zero with an ε₂ under 2, or under 5 if that zero is sharp. The strongest peak of energy loss can lie far higher. Over 8 eV ε₁ often grazes zero, so the plasmon can be many eV wide, and another zero could have counted. Its energy hasn't been tested against measurement."], "structure": {"cell": {"a": 4.694, "c": 10.481}, "sites": [["Ac", "1a", 0, 0, 0], ["Mg", "1b", 0, 0, 0.5], ["Mg", "1d", 0.5, 0.5, 0.5], ["Mg", "4i", 0, 0.5, 0.2985], ["In", "2h", 0.5, 0.5, 0.1362]], "relaxed_in": "r²SCAN", "starting_structure": "a calculated one from the Alexandria database"}, "values": {"unscreened_plasma_energy_of_free_electrons_eV": 4.81, "least_unscreened_plasma_energy_over_polarisations_eV": 4.66, "polarisation_of_plasmon_and_onset": "none, as they are those of the mean ε", "lowest_plasmon_eV": 11.27, "interband_onset_eV": null, "reflectance_percent": {"450 nm": 74, "550 nm": 71, "633 nm": 73, "650 nm": 73}, "permittivity_at_633_nm": {"ε1": -19, "ε2": 25}, "interband_ε2": {"0.5 eV": 71, "0.75 eV": 47, "1 eV": 49, "1.25 eV": 55, "1.5 eV": 35, "2 eV": 23, "3 eV": 8.4, "5 eV": 2.2}, "plasmonic_quality_−ε1/ε2_at_633_nm": 0.77, "colour_CIELAB": {"L*": 88, "a*": 1, "b*": -1, "C*": 2}, "sunlight_absorbed_by_an_opaque_piece_percent": 27, "daylight_through_a_10_nm_film_percent": 18, "width_of_hyperbolic_range_eV": 0.0, "absorption_of_a_small_sphere_in_water_um2_per_um3": {"400 to 700 nm": 11, "700 to 1350 nm": 3.1}, "mean_interband_ε2_from_800_to_2500_nm": 50}, "ground_state": {"method": "r²SCAN", "program": "dft", "energy_above_hull_meV_per_atom": 18, "magnetic_order": "none"}, "notes_on_the_results": {"notes": ["The free electrons' plasma energy is 4.81 eV (4.7 across c and 5.1 along c). With the transitions between bands, the lowest plasmon lies at 11.27 eV, where the mean ε₁ rises through zero and ε₂, with the free electrons' part, is 0.14.", "Up to 8 eV, the mean ε₂ of the transitions between bands has a local peak of 54 at 1.2 eV. It is already over 1 at 0.3 eV, the lowest energy that is looked at, so no onset is given. A clear window, in which it stays under 1 just above the plasmon, is looked for only where the plasmon lies under 5 eV.", "At 633 nm, depending on the polarisation, it reflects 72% across c and 76% along c, a contrast of 5 points by the unrounded values.", "The absorption of a small sphere of it in water has no strong, clear peak between 0.5 and 5 eV, but rises to 257 μm² per μm³ by 5 eV. The sphere's plasmon needs ε₁ near −3.5 and a small ε₂.", "From 0.89 eV to 1.16 eV, ε₁ is negative for one polarisation and positive for another. But to count as hyperbolic it has to be larger in size than ε₂ in both, and no such range is 0.05 eV wide. Within that stretch it comes nearest at 1.00 eV, where ε is 7.5 + 48i across c and −20 + 60i along c."]}, "run_times": {"this_property": ["r²SCAN single point with independent-particle optics (9 atoms, 294 k-points, 76 empty bands, k·p interpolation between the k-points): 33 min on 4 vCPUs (Intel Xeon)."]}}